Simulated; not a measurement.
{"formula": "KCuPdS5", "space_group": "P2_1/m", "property": "electric field gradients and quadrupole couplings", "method": {"name": "r²SCAN", "program": "dft", "known_error": "In our tests on 74 crystals, 83 quadrupole couplings of various elements lay typically 10% from the measured ones, and within 25% four times in five, though small ones can be far off."}, "notes": ["The gradients are for atoms at rest. Vzz is the tensor's principal value of largest size. A coupling is the size of eQVzz/h, for the isotope's tabulated quadrupole moment Q (Stone, IAEA, INDC(NDS)-0833, 2021). A site's number counts its element's sites in the structure's order.", "The remaining notes are on the crystal's structure and ground state.", "r²SCAN puts Cu's and Ag's filled d levels too high, so such a compound's gap is typically 0.6 to 1.1 eV too narrow, and can close."], "values": {"sites": {"K": {"Vzz_1e21_V_per_m2": 0.89, "asymmetry": 0.55, "isotope": "39K", "quadrupole_coupling_size_MHz": 1.3, "highest_NQR_line_MHz": 0.683}, "Cu": {"Vzz_1e21_V_per_m2": 2.32, "asymmetry": 0.14, "Vzz_axis": "at 84° to its shortest bond (to S)", "isotope": "63Cu", "quadrupole_coupling_size_MHz": 12.4, "highest_NQR_line_MHz": 6.19}, "Pd": {"Vzz_1e21_V_per_m2": null}, "S1": {"Vzz_1e21_V_per_m2": -22.7, "asymmetry": 0.53, "isotope": "33S", "quadrupole_coupling_size_MHz": 38.1, "highest_NQR_line_MHz": 19.9}, "S2": {"Vzz_1e21_V_per_m2": 26.8, "asymmetry": 0.02, "isotope": "33S", "quadrupole_coupling_size_MHz": 45.0, "highest_NQR_line_MHz": 22.5}, "S3": {"Vzz_1e21_V_per_m2": 13.7, "asymmetry": 0.2, "isotope": "33S", "quadrupole_coupling_size_MHz": 23.0, "highest_NQR_line_MHz": 11.6}, "S4": {"Vzz_1e21_V_per_m2": 22.6, "asymmetry": 0.32, "isotope": "33S", "quadrupole_coupling_size_MHz": 38.0, "highest_NQR_line_MHz": 19.3}}}, "structure": {"cell": {"a": 6.048, "b": 6.785, "c": 8.518, "beta": 102.07}, "sites": [["K", "2e", 0.2261, 0.25, 0.4486], ["Cu", "2e", 0.4097, 0.25, 0.8894], ["Pd", "2a", 0, 0, 0], ["S", "2e", 0.5629, 0.25, 0.1601], ["S", "2e", 0.7709, 0.25, 0.6098], ["S", "2e", 0.7768, 0.25, 0.8504], ["S", "4f", 0.2063, 0.5158, 0.7935]], "relaxed_in": "r²SCAN", "starting_structure": "a guess, made by putting other elements into another crystal's structure, and relaxing or resizing it with learned potentials"}, "ground_state": {"method": "r²SCAN", "program": "dft", "energy_above_hull_meV_per_atom": 0, "magnetic_order": "none"}, "notes_on_the_results": {"notes": ["In 10²¹ V/m², Vzz comes out as −5.32 (asymmetry 0.78) at Pd. That isn't given as a value, since it's what is left of large parts that cancel, on which our codes have disagreed.", "By Löwdin's projections, Cu's d orbitals hold 9.75 electrons, and dxy + dx²−y² − (dxz + dyz)/2 − dz² is −0.04, with z along the axis of Vzz. These counts move charge from anions to cations, so they compare only between sites with like neighbours, and to about 0.03 electron. A positive imbalance makes Vzz more positive, but uneven p orbitals, which aren't counted, often outweigh it."]}, "run_times": {"this_property": ["r²SCAN single point with electric field gradients (16 atoms, 120 k-points): 9 s on 16 vCPUs (Intel Xeon).", "r²SCAN single point (16 atoms, 120 k-points): 21 s on 16 vCPUs (Intel Xeon).", "Together these used 8.0 vCPU-minutes."]}}